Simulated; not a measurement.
{"formula": "Mg3MnCo8", "space_group": "R3m", "property": "plasma frequency and Fermi velocity", "method": {"name": "r²SCAN", "program": "The DFT code and BoltzTraP2 26.3.1", "known_error": "In our tests on 28 metals, its plasma frequencies missed the measured ones by 13% in the median and were mostly too high, most of all in the magnets Fe and FeSn, at 1.7 and 2.6 times the measured."}, "notes": ["BoltzTraP2 interpolated the bands from 396 irreducible k-points. The sums over the Fermi surface are at 300 K, without spin–orbit coupling. The plasma frequency is Drude's, unscreened. All electrons are taken to have one mean free path λ, which isn't calculated. Correlations that make electrons heavier are left out.", "These are the figures of the magnetic order that is given, and can change much with that order.", "The remaining notes are on the crystal's structure and ground state.", "r²SCAN puts the magnetic metals Cr, Fe and Co too low in energy beside many of their compounds, so one that has been made can seem unstable, most of all where that element is among its competing phases.", "r²SCAN can give a metal moments that are too large, or that the real one lacks, and can choose the wrong order."], "values": {"plasma_frequency_eV": 5.62, "rms_fermi_velocity_1e5_m_per_s": 4.93, "resistivity_times_mean_free_path_1e-16_ohm_m2": 9.97, "lowest_plasma_frequency_eV": 5.14, "highest_plasma_frequency_eV": 5.85, "resistivity_times_mean_free_path_along_best_axis_1e-16_ohm_m2": 9.05, "resistivity_times_mean_free_path_along_worst_axis_1e-16_ohm_m2": 12.5, "spin_polarisation_of_current_percent": 63}, "structure": {"cell": {"a": 4.801, "c": 23.426}, "sites": [["Mg", "3a", 0, 0, 0], ["Mg", "3a", 0, 0, 0.1263], ["Mg", "3a", 0, 0, 0.5028], ["Mn", "3a", 0, 0, 0.6274], ["Co", "3a", 0, 0, 0.3138], ["Co", "3a", 0, 0, 0.8136], ["Co", "9b", 0.1668, 0.8332, 0.898], ["Co", "9b", 0.1675, 0.8325, 0.3962]], "relaxed_in": "r²SCAN", "starting_structure": "a calculated one from the Alexandria database"}, "ground_state": {"method": "r²SCAN", "program": "dft", "energy_above_hull_meV_per_atom": 29, "magnetic_order": "ferromagnetic"}, "notes_on_the_results": {"notes": ["The plasma frequency is 5.85 eV in the ab plane and 5.14 along c, with a root mean square of 5.62.", "The resistivity times λ is 9.05 × 10⁻¹⁶ Ω m² in the ab plane and 12.5 along c, with a harmonic mean of 9.97.", "The mean plasma frequency is 5.07 eV for the majority spin and 2.43 eV for the minority spin, which add in squares. In these sums the two spins have 0.14 and 0.50 states per eV and atom, with root-mean-square velocities of 9.52 and 2.41 × 10⁵ m/s. With one relaxation time, the current's spin polarisation is 63%, in favour of the majority spin."]}, "run_times": {"this_property": ["r²SCAN single point with band energies, 5 runs (12 atoms, 700 k-points, spin-polarised): from 27 s (bands at 58 k-points) to 92 s (bands at 396 k-points) on 16 vCPUs (AMD EPYC), summing to 5.1 min.", "BoltzTraP2, band interpolation and Boltzmann transport, 3 runs (12 atoms, 19 bands): from 35 s (58 irreducible k-points) to 41 s (144 irreducible k-points) on 4 vCPUs (AMD EPYC), summing to 1.9 min.", "Together these used 89 vCPU-minutes."]}}